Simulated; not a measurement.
{"formula": "Ba2SrO3", "space_group": "P-3m1", "property": "elastic stiffness", "method": {"name": "r²SCAN, from the stresses under strains of about 1% with the atoms relaxed, at 0 K", "program": "dft", "known_error": "In our tests of r²SCAN on semiconductors and insulators without moments, the bulk modulus was typically 6% from the measured one (167 crystals), and the shear modulus 4%, mostly too high (57)."}, "notes": ["The constants are the independent ones, in Voigt's notation, with x along a and y in the plane of a and b.", "The first three moduli are a polycrystal's, as Hill's means of Reuss's and Voigt's bounds, and they give the sound speeds and the Debye temperature. The hydrostatic bulk modulus is a single crystal's, in the limit of zero pressure. The minimum conductivity is Cahill's estimate of what vibrations alone would carry in the same solid fully disordered, at high temperature, and isn't the crystal's.", "An elastically stable crystal can still have unstable vibrations.", "The remaining notes are on the crystal's structure and ground state.", "The gap in r²SCAN is typically 20 to 30% too narrow, by our tests."], "structure": {"cell": {"a": 3.822, "c": 9.419}, "sites": [["Ba", "2d", "1/3", "2/3", 0.3265], ["Sr", "1a", 0, 0, 0], ["O", "1b", 0, 0, 0.5], ["O", "2d", "1/3", "2/3", 0.8467]], "relaxed_in": "r²SCAN", "starting_structure": "a calculated one from the Open Quantum Materials Database"}, "values": {"bulk_modulus_GPa": 80.5, "shear_modulus_GPa": 42.5, "young_modulus_GPa": 108, "poisson_ratio": 0.28, "elastically_stable": true, "elastic_constants_GPa": {"C11": 134, "C12": 51.4, "C13": 54.3, "C33": 138, "C44": 45.4, "C14": 4.1}, "density_g_per_cm3": 5.72, "hydrostatic_bulk_modulus_GPa": 80.5, "bulk_modulus_bounds_GPa": [80.5, 80.6], "shear_modulus_bounds_GPa": [42.3, 42.7], "universal_anisotropy_index": 0.05, "bulk_over_shear_modulus": 1.89, "young_moduli_along_x_y_z_GPa": [104, 104, 106], "linear_compressibilities_along_x_y_z_per_TPa": [4.26, 4.26, 3.89], "longitudinal_sound_speed_km_per_s": 4.9, "transverse_sound_speed_km_per_s": 2.73, "mean_sound_speed_km_per_s": 3.04, "debye_temperature_K": 334, "minimum_lattice_thermal_conductivity_W_per_m_K": 0.79}, "ground_state": {"method": "r²SCAN", "program": "dft", "energy_above_hull_meV_per_atom": 21, "magnetic_order": "none"}, "run_times": {"this_property": ["r²SCAN relaxation in a fixed cell for the elastic constants, 4 runs (6 atoms, 144 k-points, 3 steps): 14 to 15 s each on 4 vCPUs (AMD EPYC), summing to 59 s."]}}